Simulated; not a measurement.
{"formula": "C11H14OS", "space_group": "P-1", "property": "electric field gradients and quadrupole couplings", "method": {"name": "r²SCAN+rVV10", "program": "dft", "known_error": "In our tests on 74 crystals, 83 quadrupole couplings of various elements lay typically 10% from the measured ones, and within 25% four times in five, though small ones can be far off."}, "notes": ["The gradients are for atoms at rest. Vzz is the tensor's principal value of largest size. A coupling is the size of eQVzz/h, for the isotope's tabulated quadrupole moment Q (Stone, IAEA, INDC(NDS)-0833, 2021). A site's number counts its element's sites in the structure's order.", "Our tests had no ²H. Where water or a CH₃, NH₃ or NH₄ group turns, a measured coupling is an average, and can be far smaller.", "The remaining notes are on the crystal's structure and ground state.", "In a crystal of molecules, the gap in r²SCAN+rVV10 was typically 35 to 45% narrower than by G₀W₀ in our tests."], "structure": {"cell": {"a": 6.934, "b": 7.101, "c": 11.488, "alpha": 87.89, "beta": 80.37, "gamma": 61.31}, "sites": [["C", "2i", -0.0033, 0.271, 0.4235], ["C", "2i", 0.0932, 0.2055, 0.1997], ["C", "2i", 0.1087, 0.1116, 0.3198], ["C", "2i", 0.2079, 0.0331, 0.1006], ["C", "2i", 0.2254, 0.2147, 0.701], ["C", "2i", 0.3177, 0.9394, 0.8572], ["C", "2i", 0.3245, 0.987, 0.7367], ["C", "2i", 0.4155, 0.7253, 0.8887], ["C", "2i", 0.4255, 0.8174, 0.6517], ["C", "2i", 0.4777, 0.3958, 0.317], ["C", "2i", 0.4822, 0.4408, 0.1981], ["H", "2i", 0.0183, 0.8078, 0.495], ["H", "2i", 0.0838, 0.6919, 0.8053], ["H", "2i", 0.044, 0.3007, 0.7299], ["H", "2i", 0.0971, 0.35, 0.4295], ["H", "2i", 0.1674, 0.6039, 0.5906], ["H", "2i", 0.1299, 0.9305, 0.1059], ["H", "2i", 0.1659, 0.3136, 0.1948], ["H", "2i", 0.2594, 0.2207, 0.6053], ["H", "2i", 0.2948, 0.3017, 0.7405], ["H", "2i", 0.3845, 0.9346, 0.1056], ["H", "2i", 0.4125, 0.6869, 0.9807], ["H", "2i", 0.3995, 0.527, 0.3836], ["H", "2i", 0.4061, 0.6069, 0.174], ["H", "2i", 0.4257, 0.8551, 0.5591], ["O", "2i", 0.2094, 0.9186, 0.3315], ["S", "2i", 0.1815, 0.1606, 0.9606]], "relaxed_in": "r²SCAN+rVV10", "starting_structure": "a measured one from the Crystallography Open Database"}, "values": {"sites": {"C1": {"Vzz_1e21_V_per_m2": -0.66, "asymmetry": 0.67}, "C2": {"Vzz_1e21_V_per_m2": 0.77, "asymmetry": 0.29}, "C3": {"Vzz_1e21_V_per_m2": 5.49, "asymmetry": 0.13}, "C4": {"Vzz_1e21_V_per_m2": 2.68, "asymmetry": 0.39}, "C5": {"Vzz_1e21_V_per_m2": 0.64, "asymmetry": 0.39}, "C6": {"Vzz_1e21_V_per_m2": -2.45, "asymmetry": 0.26}, "C7": {"Vzz_1e21_V_per_m2": 2.48, "asymmetry": 0.28}, "C8": {"Vzz_1e21_V_per_m2": 2.37, "asymmetry": 0.24}, "C9": {"Vzz_1e21_V_per_m2": 2.66, "asymmetry": 0.29}, "C10": {"Vzz_1e21_V_per_m2": 2.78, "asymmetry": 0.1}, "C11": {"Vzz_1e21_V_per_m2": 2.98, "asymmetry": 0.09}, "H1": {"Vzz_1e21_V_per_m2": 2.74, "asymmetry": 0.03, "isotope": "2H", "quadrupole_coupling_size_MHz": 0.189, "highest_NQR_line_MHz": 0.143}, "H2": {"Vzz_1e21_V_per_m2": 2.66, "asymmetry": 0.05, "isotope": "2H", "quadrupole_coupling_size_MHz": 0.184, "highest_NQR_line_MHz": 0.14}, "H3": {"Vzz_1e21_V_per_m2": 2.73, "asymmetry": 0.03, "isotope": "2H", "quadrupole_coupling_size_MHz": 0.188, "highest_NQR_line_MHz": 0.143}, "H4": {"Vzz_1e21_V_per_m2": 2.77, "asymmetry": 0.02, "isotope": "2H", "quadrupole_coupling_size_MHz": 0.191, "highest_NQR_line_MHz": 0.145}, "H5": {"Vzz_1e21_V_per_m2": 2.8, "asymmetry": 0.04, "isotope": "2H", "quadrupole_coupling_size_MHz": 0.194, "highest_NQR_line_MHz": 0.147}, "H6": {"Vzz_1e21_V_per_m2": 2.69, "asymmetry": 0.01, "isotope": "2H", "quadrupole_coupling_size_MHz": 0.186, "highest_NQR_line_MHz": 0.14}, "H7": {"Vzz_1e21_V_per_m2": 2.66, "asymmetry": 0.05, "isotope": "2H", "quadrupole_coupling_size_MHz": 0.184, "highest_NQR_line_MHz": 0.14}, "H8": {"Vzz_1e21_V_per_m2": 2.85, "asymmetry": 0.04, "isotope": "2H", "quadrupole_coupling_size_MHz": 0.197, "highest_NQR_line_MHz": 0.15}, "H9": {"Vzz_1e21_V_per_m2": 2.73, "asymmetry": 0.04, "isotope": "2H", "quadrupole_coupling_size_MHz": 0.189, "highest_NQR_line_MHz": 0.144}, "H10": {"Vzz_1e21_V_per_m2": 2.69, "asymmetry": 0.01, "isotope": "2H", "quadrupole_coupling_size_MHz": 0.186, "highest_NQR_line_MHz": 0.14}, "H11": {"Vzz_1e21_V_per_m2": 2.95, "asymmetry": 0.09, "isotope": "2H", "quadrupole_coupling_size_MHz": 0.204, "highest_NQR_line_MHz": 0.158}, "H12": {"Vzz_1e21_V_per_m2": 2.88, "asymmetry": 0.05, "isotope": "2H", "quadrupole_coupling_size_MHz": 0.199, "highest_NQR_line_MHz": 0.152}, "H13": {"Vzz_1e21_V_per_m2": 2.89, "asymmetry": 0.05, "isotope": "2H", "quadrupole_coupling_size_MHz": 0.2, "highest_NQR_line_MHz": 0.152}, "H14": {"Vzz_1e21_V_per_m2": 2.83, "asymmetry": 0.07, "isotope": "2H", "quadrupole_coupling_size_MHz": 0.195, "highest_NQR_line_MHz": 0.15}, "O": {"Vzz_1e21_V_per_m2": -18.0, "asymmetry": 0.32, "Vzz_axis": "at 90° to its shortest bond (to C)", "isotope": "17O", "quadrupole_coupling_size_MHz": 11.2, "highest_NQR_line_MHz": 3.29}, "S": {"Vzz_1e21_V_per_m2": -22.3, "asymmetry": 0.79, "isotope": "33S", "quadrupole_coupling_size_MHz": 37.4, "highest_NQR_line_MHz": 20.5}}}, "ground_state": {"method": "r²SCAN+rVV10", "program": "dft", "energy_above_hull_meV_per_atom": 120, "magnetic_order": "none"}, "notes_on_the_results": {"notes": ["By Löwdin's projections, O's p orbital along the axis of Vzz holds 1.85 electrons, and the two across it 1.44 each on average. These counts move charge from anions to cations, so they compare only between sites with like neighbours, and to about 0.03 electron. In our tests such counts followed large changes of a gradient, but not always those of about 10%.", "The remaining notes are on the crystal's structure and ground state.", "Its volume ends 9% smaller than in the measured structure from which it began. The calculation leaves out thermal and zero-point expansion."]}, "run_times": {"this_property": ["r²SCAN+rVV10 single point with electric field gradients (54 atoms, 108 k-points): 21 s on 16 vCPUs (AMD EPYC).", "r²SCAN+rVV10 single point (54 atoms, 108 k-points): 46 s on 16 vCPUs (AMD EPYC).", "Together these used 18 vCPU-minutes."]}}